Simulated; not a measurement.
{"formula": "Nb3V", "space_group": "Fm-3m", "property": "Bader charges", "method": {"name": "r²SCAN, with Bader's analysis of the density", "program": "our DFT code", "known_error": "In our tests on over 100 crystals, our DFT code's and VASP's mean charges of an element differed by 0.01 e in the median, and by about 0.3 e at most, in perchlorates, where our DFT code's match a calculation with all the electrons."}, "notes": ["Sites are numbered by element in the order of the structure's list, and are given only where an element's atoms differ by 0.05 e or more.", "A Bader charge is not an oxidation state: in a salt it's usually smaller, and in an alloy it also counts how the atoms share the space.", "Our own script averages the atoms' charges, and gives any maximum of the density on a bond between two like atoms of a non-metal or metalloid to those atoms.", "Electrons between the atoms, as in an electride, count as an atom's unless the density has a maximum there.", "The remaining notes are on the crystal's structure and ground state.", "r²SCAN can give a metal moments that are too large, or that the real one lacks, and can choose the wrong order."], "caution": "The crystal's structure or ground state is in some doubt; see the notes after the results.", "structure": {"cell": {"a": 6.506}, "sites": [["Nb", "4a", 0, 0, 0], ["Nb", "8c", 0.25, 0.25, 0.25], ["V", "4b", 0.5, 0.5, 0.5]], "relaxed_in": "r²SCAN", "starting_structure": "a calculated one from the Open Quantum Materials Database"}, "values": {"mean_charges_e": {"Nb": -0.09, "V": 0.26}, "charges_of_unlike_sites_e": {"Nb1": -0.18, "Nb2": -0.04}, "mean_basin_volumes_Å3": {"Nb": 18.3, "V": 13.8}}, "ground_state": {"method": "r²SCAN", "program": "our DFT code", "energy_above_hull_meV_per_atom": 57, "magnetic_order": "antiferromagnetic"}, "notes_on_the_results": {"notes": ["The remaining notes are on the crystal's structure and ground state.", "In its magnetic order, a distortion strains the crystal by up to 1.1%, which is averaged out in the structure that is given."]}, "run_times": {"this_property": ["Our DFT code, r²SCAN single point with Bader charges (8 atoms, 864 k-points, spin-polarised): 21 s on 16 vCPUs (AMD EPYC)."]}}